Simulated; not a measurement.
{"property": "hyperfine couplings of a paramagnetic defect, as ESR and ENDOR would see them", "host": "monoclinic ZrO₂", "formula": "ZrO2", "defect": "Ag on a site of Zr", "symbol": "Ag_Zr", "charge": 2, "spin_S": "1/2", "method": "Every coupling is calculated by DFT, and not measured, in the plane-wave PAW program VASP 6.6.1 (a patched build), with the tensors as in Szász, Hornos, Marsman and Gali (Phys. Rev. B 88, 075202). Each is under its method's name: the screened hybrid HSE06; DD-PBE0, an unscreened hybrid with a share of 1/ε∞ = 0.206 of exact exchange (with ε∞ from r²SCAN in our DFT code); the meta-GGA r²SCAN; or the GGA PBEsol. With less exact exchange a trapped carrier tends to spread further. The cell has 144 sites, on r²SCAN's lattice from our DFT code, with the Γ point alone, a cutoff of 400 eV and the PAW files Ag_sv_GW, O and Zr_sv_GW. The starting structure and the spin came from an earlier search over sites, shapes and spins, in r²SCAN and HSE06 in our DFT code. HSE06 relaxed it at that spin, aiming at forces under 0.05 eV/Å. Each method was then made self-consistent at that one structure and spin, from HSE06's orbitals. The contact term includes VASP's perturbative term for the core's polarisation at Ag and O, which VASP finds with a GGA's potential in every method. It leaves out the frozen core's polarisation at Zr. The calculation is scalar-relativistic, with no spin–orbit coupling, and so has no g shift and no orbital term. It has no vibrations either. Nuclear spins, moments and abundances are from EasySpin's table, after Stone (IAEA INDC(NDS)-0658 and 0650).", "lab_check": "For nuclei other than transition-metal guests' own, the method passed its check against 73 measured couplings of 45 centres: HSE06's median error in a coupling's size was 7%, with 65 within 30%. DD-PBE0's was 7%, r²SCAN's 10% and PBEsol's 19%. HSE06's median error in 16 measured quadrupole couplings' sizes was 8%, and 58 of 71 centres had the point group of their source's model. Signs weren't checked, and many of the measured values were read from abstracts or from others' tables. Another 8 measured centres have no finished calculation.", "known_error": "In tests in HSE06 on a few centres, the largest coupling of the atom with the most spin changed by up to 7% in a cell twice as large (5 centres, in SiC, AlN, Si₃N₄ and HfO₂), by up to 3% with a higher cutoff and finer grids (9 centres), and by under 1% when relaxed further (10). In the first two of those tests, weaker couplings changed by up to 11% and 6%. All of those were at the Γ point. For five more centres in smaller cells of InGaZnO₄, In₂O₃ and ZnO, three of them at a mean-value point, the higher cutoff and finer grids changed none by over 4%. In narrower gaps the spin reaches further, and the errors are larger: for Se⁺ in Si, in PBEsol, 512 sites on a mesh changed the nearest Si's coupling by about 20%, and a weaker one by over a factor of two. Each PAW file was tested on a few small radicals or free ions, against all-electron X2C in PySCF in the same functional, with the coupling's operator by our own code. Each isotope below has VASP's error in a for the worst test with s-like spin, and for the worst with pure p or d spin, whose a comes from polarisation alone, where there was such a test. Those errors are percentages of the all-electron HSE06 value, and a positive one lies on the side away from zero. With p or d spin, much of r²SCAN's and PBEsol's difference from HSE06 in a is this error in the core's treatment, so b and the atoms' spins compare the functionals more fairly. The field gradients weren't tested in that way. Quadrupole couplings of B, Zn, Ga, Ge and In may be somewhat off. Searching 47 defects again, with three times the random moves, found a state that was over 0.1 eV lower at 5 of their 154 stable charges (3%), all in oxides.", "definitions": "Couplings are for H = S·A·I, with the state's whole spin S, and include the sign of the isotope's magnetic moment. The isotropic part a is the contact term. The axial part b is half of the dipolar principal value of largest size, so an axial tensor has a + 2b along its axis and a − b across it. At g = 2, 28.0 MHz splits a line by 1 mT. Vzz is the electric field gradient's principal value of largest size, and η is |Vxx − Vyy|/|Vzz|. In the methods other than HSE06, b and Vzz are from the principal values whose axes lie nearest to HSE06's. An atom's spin is the net spin, in electrons, of all the space that is nearer to it than to any other atom, so a vacancy's is shared among its neighbours. The parts by angular momentum are those within its PAW sphere, which misses much of a diffuse orbital and can take in some of a neighbour's. Places are in Å from the defect's middle. They and the axes are in the Cartesian frame of the primitive cell below. A small v is a vacancy.", "notes": ["The search met a lower state, at this charge or another, in which the host had rearranged further or another defect had formed. That state wasn't taken as a start.", "Another state, with S = 3/2, was relaxed too, and in HSE06 lies 0.15 eV above this one.", "A small a of Zr is rough, and wasn't used in finding the point group. The couplings were calculated with VASP's fine grid doubled. "], "structure_in_HSE06": {"in_words": "One Ag lies on a 7-fold site of Zr, with 6 O at 1.96 to 2.10 Å.", "atoms_as_element_x_y_z_spin": ["Ag 0.00 0.00 0.00 0.00", "O -0.71 -0.79 -1.64 -0.02", "O -1.70 0.97 -0.06 -0.02", "O -0.93 -1.51 0.97 0.05", "O 1.08 1.43 -0.96 -0.01", "O 1.58 -1.17 -0.61 0.04", "O 0.78 1.11 1.60 0.08", "O 1.43 -1.32 2.11 0.80"]}, "spin_on_all_atoms_by_element": {"HSE06": {"Ag": 0.0, "O": 1.04, "Zr": -0.03}, "DD-PBE0": {"Ag": 0.0, "O": 1.04, "Zr": -0.03}, "r²SCAN": {"Ag": 0.0, "O": 1.04, "Zr": -0.04}, "PBEsol": {"Ag": 0.0, "O": 1.03, "Zr": -0.03}}, "isotopes": {"¹⁰⁷Ag": {"I": "1/2", "γ/2π_MHz/T": -1.731, "natural_abundance_percent": 51.839, "tests_on_radicals": {"with pure d spin": {"all_electron_a_in_HSE06_MHz": 108, "VASP's_error_percent": {"HSE06": 2}}, "with s-like spin": {"all_electron_a_in_HSE06_MHz": -1759, "VASP's_error_percent": {"HSE06": 1, "r²SCAN": 1, "PBEsol": 0}}, "VASP's_error_in_b_in_HSE06_percent": 1}}, "¹⁷O": {"I": "5/2", "γ/2π_MHz/T": -5.774, "Q_barn": -0.0256, "natural_abundance_percent": 0.038, "tests_on_radicals": {"with s-like spin": {"all_electron_a_in_HSE06_MHz": -275, "VASP's_error_percent": {"HSE06": 3, "r²SCAN": 15, "PBEsol": 6}}, "with pure p spin": {"all_electron_a_in_HSE06_MHz": -58.8, "VASP's_error_percent": {"HSE06": 5, "r²SCAN": 69, "PBEsol": 19}}, "VASP's_error_in_b_in_HSE06_percent": 2}}, "⁹¹Zr": {"I": "5/2", "γ/2π_MHz/T": -3.975, "Q_barn": -0.176, "natural_abundance_percent": 11.22, "tests_on_radicals": {"with pure d spin": {"all_electron_a_in_HSE06_MHz": 241, "VASP's_error_percent": {"HSE06": 16, "r²SCAN": 58}}, "with s-like spin": {"all_electron_a_in_HSE06_MHz": -255, "VASP's_error_percent": {"HSE06": -12, "r²SCAN": -9, "PBEsol": -10}}, "VASP's_error_in_b_in_HSE06_percent": 0}}}, "about_the_shells": "No symmetry was imposed on the runs. The approximate point group has those of the crystal's operations that keep the nearby atoms within 0.07 Å (0.2 Å in a flexible network, if its bonds match), and the main spins and their couplings within 15%, in HSE06 or on a mesh if one was run. Spins and tensors are averaged over it, since the supercell and its k-point often have less symmetry than the defect. Where they split like nuclei by more than that, the group found is too low. A shell is the nuclei of one element that lie about as far from the defect's middle and whose principal values match within about 5% of the largest, by symmetry or by chance. Its values are their mean, and its place, neighbours and axis are those of one of them. Only the defect's own atoms, those with the most spin and the most strongly coupled are given, and none that lies nearly as close to the defect's image in the next cell. The values are for one frozen structure, whose spin can be gathered on fewer atoms than ESR finds. A real centre that hops or tunnels between like distortions shows their average, and one on another of the host's sites may differ.", "approximate_point_group": "C1", "shells": [{"nucleus": "¹⁰⁷Ag", "count": 1, "role": "the defect's own", "place_Å": "0.00 0.00 0.00", "from_the_nearest_atom_with_the_most_spin_Å": 2.87, "neighbours": "6 O at 1.96 to 2.10 Å", "spin_on_each_atom": {"HSE06": -0.003, "DD-PBE0": -0.003, "r²SCAN": -0.004, "PBEsol": -0.004}, "spin_in_its_sphere_in_HSE06": {"p": -0.001}, "isotropic_a_MHz": {"HSE06": 3.1, "DD-PBE0": 2.77, "r²SCAN": 2.65, "PBEsol": 2.01}, "core's_part_of_a_in_HSE06_MHz": 0.02, "axial_b_MHz": {"HSE06": -0.18, "DD-PBE0": -0.21, "r²SCAN": -0.2, "PBEsol": -0.19}, "principal_values_in_HSE06_MHz": [3.42, 3.14, 2.75], "axis_of_b_in_HSE06": "-0.41 0.67 -0.62"}, {"nucleus": "¹⁷O", "count": 1, "role": "the one with the most spin in HSE06", "place_Å": "1.43 -1.32 2.11", "neighbours": "3 Zr at 2.17 to 2.24 Å", "spin_on_each_atom": {"HSE06": 0.802, "DD-PBE0": 0.777, "r²SCAN": 0.707, "PBEsol": 0.55}, "spin_in_its_sphere_in_HSE06": {"s": 0.012, "p": 0.658}, "isotropic_a_MHz": {"HSE06": -48.4, "DD-PBE0": -44.0, "r²SCAN": -88.2, "PBEsol": -22.8}, "core's_part_of_a_in_HSE06_MHz": 105, "axial_b_MHz": {"HSE06": -122, "DD-PBE0": -118, "r²SCAN": -109, "PBEsol": -82.4}, "principal_values_in_HSE06_MHz": [-292, 73.7, 73.0], "axis_of_b_in_HSE06": "0.50 -0.52 0.69", "quadrupole_coupling_eQVzz/h_MHz": {"HSE06": -13.4, "DD-PBE0": -12.9, "r²SCAN": -11.4, "PBEsol": -7.86}, "η_in_HSE06": 0.05}, {"nucleus": "¹⁷O", "count": 1, "place_Å": "0.78 1.11 1.60", "from_the_nearest_atom_with_the_most_spin_Å": 2.57, "neighbours": "1 Ag at 2.10 Å and 3 Zr at 2.24 to 2.57 Å", "spin_on_each_atom": {"HSE06": 0.077, "DD-PBE0": 0.077, "r²SCAN": 0.079, "PBEsol": 0.081}, "spin_in_its_sphere_in_HSE06": {"s": 0.002, "p": 0.068}, "isotropic_a_MHz": {"HSE06": -14.2, "DD-PBE0": -13.0, "r²SCAN": -15.2, "PBEsol": -8.3}, "core's_part_of_a_in_HSE06_MHz": 11.2, "axial_b_MHz": {"HSE06": -10.5, "DD-PBE0": -11.0, "r²SCAN": -11.8, "PBEsol": -11.8}, "principal_values_in_HSE06_MHz": [-35.2, -6.58, -0.74], "axis_of_b_in_HSE06": "-0.12 0.99 0.00", "quadrupole_coupling_eQVzz/h_MHz": {"HSE06": -7.92, "DD-PBE0": -7.79, "r²SCAN": -7.38, "PBEsol": -7.08}, "η_in_HSE06": 0.21}, {"nucleus": "¹⁷O", "count": 1, "place_Å": "3.07 -3.38 2.58", "from_the_nearest_atom_with_the_most_spin_Å": 2.67, "neighbours": "3 Zr at 2.07 to 2.13 Å", "spin_on_each_atom": {"HSE06": 0.064, "DD-PBE0": 0.071, "r²SCAN": 0.084, "PBEsol": 0.102}, "spin_in_its_sphere_in_HSE06": {"s": 0.002, "p": 0.057}, "isotropic_a_MHz": {"HSE06": -8.82, "DD-PBE0": -8.32, "r²SCAN": -12.6, "PBEsol": -6.01}, "core's_part_of_a_in_HSE06_MHz": 9.37, "axial_b_MHz": {"HSE06": -11.1, "DD-PBE0": -12.1, "r²SCAN": -13.9, "PBEsol": -15.8}, "principal_values_in_HSE06_MHz": [-31.1, 2.46, 2.19], "axis_of_b_in_HSE06": "-0.65 0.76 0.05", "quadrupole_coupling_eQVzz/h_MHz": {"HSE06": -0.54, "DD-PBE0": -0.64, "r²SCAN": -0.87, "PBEsol": -1.15}, "η_in_HSE06": 0.93}, {"nucleus": "¹⁷O", "count": 1, "place_Å": "-0.93 -1.51 0.97", "from_the_nearest_atom_with_the_most_spin_Å": 2.63, "neighbours": "1 Ag at 2.02 Å and 2 Zr at 2.18 to 2.26 Å", "spin_on_each_atom": {"HSE06": 0.048, "DD-PBE0": 0.05, "r²SCAN": 0.061, "PBEsol": 0.08}, "spin_in_its_sphere_in_HSE06": {"s": 0.001, "p": 0.043}, "isotropic_a_MHz": {"HSE06": -7.71, "DD-PBE0": -7.16, "r²SCAN": -10.3, "PBEsol": -6.38}, "core's_part_of_a_in_HSE06_MHz": 7.04, "axial_b_MHz": {"HSE06": -8.08, "DD-PBE0": -8.43, "r²SCAN": -9.97, "PBEsol": -11.9}, "principal_values_in_HSE06_MHz": [-23.9, 1.44, -0.7], "axis_of_b_in_HSE06": "0.96 0.23 0.19", "quadrupole_coupling_eQVzz/h_MHz": {"HSE06": -11.8, "DD-PBE0": -11.6, "r²SCAN": -10.7, "PBEsol": -10.1}, "η_in_HSE06": 0.35}, {"nucleus": "¹⁷O", "count": 1, "place_Å": "1.58 -1.17 -0.61", "from_the_nearest_atom_with_the_most_spin_Å": 2.72, "neighbours": "1 Ag at 2.06 Å and 3 Zr at 2.19 to 2.38 Å", "spin_on_each_atom": {"HSE06": 0.038, "DD-PBE0": 0.034, "r²SCAN": 0.031, "PBEsol": 0.03}, "spin_in_its_sphere_in_HSE06": {"s": 0.001, "p": 0.034}, "isotropic_a_MHz": {"HSE06": -5.92, "DD-PBE0": -4.82, "r²SCAN": -5.08, "PBEsol": -1.82}, "core's_part_of_a_in_HSE06_MHz": 5.55, "axial_b_MHz": {"HSE06": -5.62, "DD-PBE0": -5.34, "r²SCAN": -5.2, "PBEsol": -4.91}, "principal_values_in_HSE06_MHz": [-17.2, -1.73, 1.12], "axis_of_b_in_HSE06": "-0.37 0.25 0.89", "quadrupole_coupling_eQVzz/h_MHz": {"HSE06": -7.98, "DD-PBE0": -7.88, "r²SCAN": -7.53, "PBEsol": -7.08}, "η_in_HSE06": 0.17}, {"nucleus": "¹⁷O", "count": 1, "place_Å": "0.78 -1.22 4.56", "from_the_nearest_atom_with_the_most_spin_Å": 2.54, "neighbours": "4 Zr at 2.16 to 2.28 Å", "spin_on_each_atom": {"HSE06": 0.026, "DD-PBE0": 0.028, "r²SCAN": 0.033, "PBEsol": 0.038}, "spin_in_its_sphere_in_HSE06": {"s": 0.001, "p": 0.024}, "isotropic_a_MHz": {"HSE06": -6.46, "DD-PBE0": -6.22, "r²SCAN": -7.66, "PBEsol": -4.97}, "core's_part_of_a_in_HSE06_MHz": 3.93, "axial_b_MHz": {"HSE06": -5.04, "DD-PBE0": -5.31, "r²SCAN": -6.01, "PBEsol": -6.29}, "principal_values_in_HSE06_MHz": [-16.6, -1.45, -1.39], "axis_of_b_in_HSE06": "-0.42 0.32 0.85", "quadrupole_coupling_eQVzz/h_MHz": {"HSE06": -0.61, "DD-PBE0": -0.61, "r²SCAN": -0.6, "PBEsol": -0.49}, "η_in_HSE06": 0.7}, {"nucleus": "⁹¹Zr", "count": 1, "place_Å": "1.92 0.37 3.38", "from_the_nearest_atom_with_the_most_spin_Å": 2.17, "neighbours": "7 O at 2.03 to 2.28 Å", "spin_on_each_atom": {"HSE06": -0.013, "DD-PBE0": -0.013, "r²SCAN": -0.013, "PBEsol": -0.01}, "spin_in_its_sphere_in_HSE06": {"s": -0.002, "p": -0.001, "d": -0.009}, "isotropic_a_MHz": {"HSE06": 11.9, "DD-PBE0": 11.1, "r²SCAN": 10.8, "PBEsol": 8.62}, "axial_b_MHz": {"HSE06": -0.44, "DD-PBE0": -0.41, "r²SCAN": -0.3, "PBEsol": 0.11}, "principal_values_in_HSE06_MHz": [12.6, 12.1, 11.0], "axis_of_b_in_HSE06": "0.85 0.29 -0.44", "quadrupole_coupling_eQVzz/h_MHz": {"HSE06": -22.0, "DD-PBE0": -22.1, "r²SCAN": -22.2, "PBEsol": -22.9}, "η_in_HSE06": 0.48}], "agreement_between_methods": {"about": "Each is against HSE06. The overlap is 1 − Σ|s − s′|/Σ(|s| + |s′|) over all atoms, and is 1 where their spins are the same. The counts and the mean are over the shells above that have a principal value of 5 MHz or more in HSE06, and the mean is of the changes' sizes, in the principal value whose axis lies nearest to that of HSE06's largest. DD-PBE0 has nearly HSE06's share of exact exchange in this host, so their agreement is little test.", "DD-PBE0": {"overlap_of_the_atoms'_spins": 0.97, "shells_with_the_same_sign_of_a": "7 of 7", "same_strongest_shell": true, "mean_change_in_the_largest_principal_value_percent": 4}, "r²SCAN": {"overlap_of_the_atoms'_spins": 0.91, "shells_with_the_same_sign_of_a": "7 of 7", "same_strongest_shell": true, "mean_change_in_the_largest_principal_value_percent": 16}, "PBEsol": {"overlap_of_the_atoms'_spins": 0.77, "shells_with_the_same_sign_of_a": "7 of 7", "same_strongest_shell": true, "mean_change_in_the_largest_principal_value_percent": 24}}, "host_crystal": {"space_group": "P2_1/c", "primitive_cell_Å": ["5.1534 0.0000 -0.0098", "0.0000 5.2249 0.0000", "-0.8617 0.0000 5.2606"], "supercell_matrix": [[-1, -2, -1], [1, -2, 1], [-2, 1, 1]], "nearest_image_Å": 12.5}, "run_times": ["a rough start in PBEsol or PBEsol+U, an HSE06 relaxation, and the couplings in HSE06 and then in the three other methods, in VASP (144 atoms): 9,916 s on 16 vCPUs (AMD EPYC).", "a rough start in PBEsol or PBEsol+U and an HSE06 relaxation of the other state, in VASP (144 atoms): 5,328 s on 16 vCPUs (Intel Xeon)."]}